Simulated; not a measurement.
{"formula": "Sc3Mo4", "space_group": "I4/mmm", "property": "optical response and colour of a metal", "method": {"name": "r²SCAN", "program": "dft", "known_error": "In our tests on 21 metals, its reflectance near 633 nm missed the measured one by 4 percentage points in the median, but by 19 to 28 in copper, TiN and AuAl₂, and in an earlier test by 38 in VN."}, "notes": ["The spectrum is that of independent particles, without local fields or spin–orbit coupling. The free electrons' damping isn't calculated, but taken as 0.1 eV. The transitions between bands are smeared by 0.1 eV, and their lifetimes, which would smooth peaks and dips, are left out.", "A reflectance is a flat surface's at normal incidence, and the colour is that of its mirror reflection in daylight. They and ε are means over polarisations. The film is free-standing and has that mean ε, and the sunlight is AM1.5G. The sphere is far smaller than the wavelength, and a value for a range is a mean over photon energy.", "The lowest plasmon is taken as the first energy at which ε₁ rises through zero with an ε₂ under 2, or under 5 if that zero is sharp. The strongest peak of energy loss can lie far higher. Over 8 eV ε₁ often grazes zero, so the plasmon can be many eV wide, and another zero could have counted. Its energy hasn't been tested against measurement."], "values": {"unscreened_plasma_energy_of_free_electrons_eV": 4.05, "least_unscreened_plasma_energy_over_polarisations_eV": 2.35, "polarisation_of_plasmon_and_onset": "across c", "lowest_plasmon_eV": 11.12, "interband_onset_eV": null, "reflectance_percent": {"450 nm": 53, "550 nm": 54, "633 nm": 54, "650 nm": 54}, "permittivity_at_633_nm": {"ε1": 4.7, "ε2": 25}, "interband_ε2": {"0.5 eV": 46, "0.75 eV": 32, "1 eV": 37, "1.25 eV": 33, "1.5 eV": 31, "2 eV": 25, "3 eV": 21, "5 eV": 12}, "colour_CIELAB": {"L*": 79, "a*": -1, "b*": 0, "C*": 1}, "sunlight_absorbed_by_an_opaque_piece_percent": 41, "daylight_through_a_10_nm_film_percent": 17, "width_of_hyperbolic_range_eV": 0.0, "absorption_of_a_small_sphere_in_water_um2_per_um3": {"400 to 700 nm": 11, "700 to 1350 nm": 4.3}, "mean_interband_ε2_from_800_to_2500_nm": 34}, "structure": {"cell": {"a": 3.208, "c": 25.416}, "sites": [["Sc", "2a", 0, 0, 0], ["Sc", "4e", 0, 0, 0.302], ["Mo", "4e", 0, 0, 0.1278], ["Mo", "4e", 0, 0, 0.4254]], "relaxed_in": "r²SCAN", "starting_structure": "a calculated one from the Alexandria database"}, "ground_state": {"method": "r²SCAN", "program": "dft", "energy_above_hull_meV_per_atom": 35, "magnetic_order": "none"}, "notes_on_the_results": {"notes": ["The free electrons' plasma energy is 4.05 eV (4.7 across c and 2.4 along c). The plasmon is given for light polarised across c, where the crystal conducts best. That polarisation's ε₁ first rises through zero at 0.89 eV, but with an ε₂ of 36 that is too damped to count as a plasmon. The lowest zero that is sharp, or has little loss, is the plasmon at 11.12 eV.", "For light polarised across c, the ε₂ of the transitions between bands is already over 1 at 0.3 eV, the lowest energy that is looked at, so no onset is given. A clear window, in which it stays under 1 just above the plasmon, is looked for only where the plasmon lies under 5 eV.", "At 633 nm, depending on the polarisation, it reflects 56% across c and 49% along c, a contrast of 7 points.", "The absorption of a small sphere of it in water has no strong, clear peak between 0.5 and 5 eV, but rises to 39 μm² per μm³ by 5 eV. The sphere's plasmon needs ε₁ near −3.5 and a small ε₂.", "From 2.40 eV to 4.06 eV, ε₁ is negative for one polarisation and positive for another, and that is the widest of several such stretches. But to count as hyperbolic it has to be larger in size than ε₂ in both, and no such range is 0.05 eV wide. Within that stretch it comes nearest at 2.60 eV, where ε is −5.3 + 24i across c and 7.5 + 18i along c."]}, "run_times": {"this_property": ["r²SCAN single point with independent-particle optics (7 atoms, 484 k-points, 242-point k-mesh for the optics, 121 bands, k·p interpolation between the k-points): 83 s on 4 vCPUs (AMD EPYC)."]}}